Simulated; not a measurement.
{"formula": "InAlP2Se8", "space_group": "P222", "property": "band gap", "method": {"name": "HSE06, without phonons or spin–orbit coupling, but for the values that name the coupling", "program": "dft", "known_error": "In our tests on 150 semiconductors to which it gave 1 to 4 eV, HSE06 missed the measured gap by 0.3 eV on average, and was up to about 1 eV too narrow in ionic ones."}, "notes": ["HSE06's band edges were sought on its k-mesh, at points where the ground state's bands lie at or near their edges, and where its own levels pointed to a narrower gap. So a place that symmetry doesn't fix is usually taken from those bands, and is only rough.", "Coordinates of k are in the reciprocal axes of the conventional cell."], "values": {"band_gap_eV": 2.66, "gap_type": "indirect", "valence_top_at": "zone-boundary point k = (0, 0.5, 0)", "conduction_bottom_at": "near k = (0.33, 0.5, 0)", "least_direct_gap_eV": 2.72, "least_direct_gap_at": "zone-boundary point k = (0, 0.5, 0)", "band_gap_with_spin_orbit_eV": 2.67}, "structure": {"cell": {"a": 6.009, "b": 6.404, "c": 9.333}, "sites": [["In", "1a", 0, 0, 0], ["Al", "1g", 0, 0.5, 0.5], ["P", "1c", 0, 0.5, 0], ["P", "1h", 0.5, 0.5, 0.5], ["Se", "4u", 0.2202, 0.2906, 0.1293], ["Se", "4u", 0.2709, 0.2908, 0.6208]], "relaxed_in": "r²SCAN+rVV10", "starting_structure": "a calculated one, made by putting other elements into a structure from the Materials Project or the Crystallography Open Database and relaxing it with the learned potential PET-OMat"}, "ground_state": {"method": "r²SCAN+rVV10", "program": "dft", "energy_above_hull_meV_per_atom": 81, "band_gap_eV": 2.0, "magnetic_order": "none"}, "notes_on_the_results": {"notes": ["The gap with spin–orbit coupling is HSE06's, plus the 0.01 eV that the coupling adds to the gap in r²SCAN on this structure."]}, "run_times": {"this_property": ["HSE06 single point with band energies (12 atoms, 24 k-points, bands at 8 k-points): 36 s on 16 vCPUs (AMD EPYC).", "r²SCAN single point, 2 runs (12 atoms): 14 s (24 k-points) and 31 s (96 k-points) on 4 vCPUs (AMD EPYC).", "r²SCAN single point with band energies (12 atoms, 24 k-points, bands at 67 k-points): 42 s on 16 vCPUs (AMD EPYC).", "r²SCAN single point with band energies (12 atoms, 24 k-points, bands at 38 k-points): 33 s on 4 vCPUs (AMD EPYC).", "r²SCAN+SOC single point with band energies (12 atoms, 24 k-points, with a search for the band edges over many further k-points): 1.8 min on 16 vCPUs (AMD EPYC).", "Together these used 55 vCPU-minutes.", "Of these, the runs added for a study of the band edges with spin–orbit coupling (methods run: r²SCAN, r²SCAN+SOC) used 45 vCPU-minutes.", "A calculation may also rest on runs that weren't added for it."]}}